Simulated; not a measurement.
{"formula": "Ni2CrO2(BO3)", "space_group": "Pbam", "property": "a calculation that gave no result", "of": {"calculation": "magnetocrystalline anisotropy", "settings": {"functional": "r2SCAN", "self-consistent": false}}, "method": {"name": "magnetocrystalline anisotropy, for the crystal as relaxed in r²SCAN+U (U = 2.4 eV on Ni and 1 eV on Cr)", "program": "dft"}, "notes": ["The remaining notes are on the crystal's structure and ground state.", "In our tests on oxides, the gap in r²SCAN with a U missed measured ones by 0.5 eV on average, and was about as often too wide as too narrow.", "r²SCAN+U can choose the wrong magnetic order, or give one to a crystal that really has none."], "structure": {"cell": {"a": 9.227, "b": 12.109, "c": 2.991}, "sites": [["Ni", "2a", 0, 0, 0], ["Ni", "2d", 0, 0.5, 0.5], ["Ni", "4g", -0.0004, 0.2811, 0], ["Cr", "4h", 0.2408, 0.1138, 0.5], ["B", "4h", 0.2294, 0.8608, 0.5], ["O", "4g", 0.1099, 0.1431, 0], ["O", "4g", 0.1192, 0.577, 0], ["O", "4h", 0.1222, 0.3593, 0.5], ["O", "4h", 0.1525, 0.9591, 0.5], ["O", "4h", 0.1548, 0.762, 0.5]], "relaxed_in": "r²SCAN+U (U = 2.4 eV on Ni and 1 eV on Cr)", "starting_structure": "a calculated one from the Materials Project"}, "ground_state": {"method": "r²SCAN+U", "program": "dft", "energy_above_hull_meV_per_atom": 0, "magnetic_order": "antiferromagnetic"}, "notes_on_the_results": {"notes": ["The anisotropy is not settled, since the spins' response to spin–orbit coupling comes out unstable. An unstable response may be the method's fault, or the calculated collinear order may be no minimum."]}, "run_times": {"this_calculation": ["r²SCAN single point with force-theorem magnetic anisotropy, stopped by an error, 3 runs (36 atoms, 32 k-points, spin-polarised): 72 s to 2.5 min each on 16 vCPUs (AMD EPYC), summing to 5.0 min."]}}